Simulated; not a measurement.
{"formula": "K3SmGa3B12S12I", "space_group": "P6_322", "property": "relaxed structure and ground state", "method": {"name": "MS2", "program": "VASP 6.6.1", "in_general": "The crystal is relaxed with density functional theory in VASP, a plane-wave PAW code, using MS2, a meta-GGA functional, with spin. DFT starts from a learned potential's guess (PET-MAD or PET-OMat) where that lies near the starting structure, and from the starting structure too where the guess goes far. A few collinear magnetic orders are tried wherever a moment survives, and the relaxation keeps the starting symmetry unless such an order lowers it. All this is at 0 K, for perfectly ordered crystals, without zero-point energy, spin–orbit coupling, a Hubbard U or long-range dispersion forces. VASP gives the energies, forces and stresses, and our own optimiser moves the atoms and the cell, with the stress corrected for the finite cutoff. In our tests, runs on one structure settled in states up to 0.17 eV per atom apart, and volumes were up to 8% too small.", "caveats": ["Sm's empty 4f level may really lie below the conduction band, and narrow the gap.", "Holding 4f in the core can leave false steps in formation energy against La and Lu, which keep it in the valence. We haven't measured them in MS2. A frozen 4f shell overstates the lanthanides' contraction. In our r²SCAN tests against measured cells, insulators' volumes were typically 2% too large with Pr or Nd and 1 to 2% too small with Dy to Tm, against 0.5% too large with Y, La or Lu.", "Spin–orbit coupling, which is left out, may narrow this gap. In our tests on 207 iodides, pooled over methods from PBE and r²SCAN to hybrids and G₀W₀, it took 0.2 eV off the gap in the median, and up to 0.5.", "Our PAW files hold the 4f electrons of Sm in the core, as those of a trivalent ion, so its 4f moments and levels are left out unless a method treats that shell by name."]}, "notes": ["Sm is calculated as trivalent, with its 4f electrons held in the core, so their moment and levels are left out.", "Holding 4f in the core can leave false steps in formation energy against La and Lu, which keep it in the valence. We haven't measured them in MS2. A frozen 4f shell overstates the lanthanides' contraction. In our r²SCAN tests against measured cells, insulators' volumes were typically 2% too large with Pr or Nd and 1 to 2% too small with Dy to Tm, against 0.5% too large with Y, La or Lu. Sm's empty 4f level may really lie below the conduction band, and narrow the gap."], "values": {"volume_Å3_per_atom": 21.04, "density_g_per_cm3": 2.76, "formation_energy_eV_per_atom": -0.877, "band_gap_eV": 2.76, "least_direct_gap_eV": 2.76, "magnetic_order_without_4f_moments": "none"}, "structure": {"cell": {"a": 12.925, "c": 9.306}, "sites": [["K", "6g", 0.7818, 0, 0], ["Sm", "2c", "1/3", "2/3", 0.25], ["Ga", "6g", 0.4602, 0, 0], ["B", "12i", 0.205, 0.5369, 0.7841], ["B", "12i", 0.2529, 0.589, 0.6068], ["S", "12i", 0.0674, 0.3939, 0.8206], ["S", "12i", 0.1597, 0.5079, 0.4473], ["I", "2b", 0, 0, 0.25]], "relaxed_in": "MS2", "starting_structure": "a measured one from the Crystallography Open Database", "before_relaxation": {"space_group": "P6_322", "cell": {"a": 12.921, "c": 9.318}, "sites": [["K", "6g", 0.7851, 0, 0], ["Sm", "2c", "1/3", "2/3", 0.25], ["Ga", "6g", 0.4618, 0, 0], ["B", "12i", 0.2034, 0.5358, 0.7832], ["B", "12i", 0.2504, 0.5879, 0.6062], ["S", "12i", 0.0645, 0.393, 0.8205], ["S", "12i", 0.1592, 0.5067, 0.4459], ["I", "2b", 0, 0, 0.25]]}}, "measured": ["Measured at an unlisted temperature: a = 12.921 Å and c = 9.318 Å (Guo et al., Chemical Communications, 2009; COD 7104623). The relaxed volume is 0.1% smaller. In the measured cell, the relaxed fractional coordinates put every atom within 0.05 Å of its measured place."], "notes_on_the_results": {"notes": ["Relaxed K₃SmGa₃B₁₂S₁₂I: space group P6_322, 64 atoms in the primitive cell, 21.04 Å³ per atom, 2.76 g/cm³", "Neighbours: K has 4 S (2 at 3.29 and 2 at 3.58 Å) and 2 I at 3.66 Å [2 more S at 4.02 Å]. Sm has 6 S at 2.83 Å [SmS₆ octahedron, angles 82 to 102°]. Ga has 4 S (2 at 2.24 and 2 at 2.35 Å) [GaS₄ tetrahedron, angles 104 to 117°]. B1 and B2 have 5 B at 1.76 to 1.81 Å and 1 S at 1.85 to 1.87 Å. S1 has 1 B at 1.85 Å, 1 Ga at 2.24 Å (B–S–Ga 97°) and 1 K at 3.58 Å. S2 has 1 B at 1.87 Å, 1 Ga at 2.35 Å (B–S–Ga 96°), 1 Sm at 2.83 Å and 1 K at 3.29 Å. I has 6 K at 3.66 Å.", "Formation energy: −0.877 eV per atom, from bcc K (space group Im-3m), rhombohedral Sm (space group R-3m), α-Ga (space group Cmce), α-rhombohedral B (space group R-3m), orthorhombic S₈ (space group Fddd) and solid I₂ (space group Cmce).", "Magnetism: no moments survive from a start with parallel spins. Sm's 4f moment is left out, since its 4f electrons are held in the core.", "Band gap (MS2): 2.76 eV, direct, at Γ. Spin–orbit coupling, which is left out, may narrow this gap. In our tests on 207 iodides, pooled over methods from PBE and r²SCAN to hybrids and G₀W₀, it took 0.2 eV off the gap in the median, and up to 0.5."]}, "run_times": {"this_calculation": ["The learned potential PET-OMat, first guess at the structure, which DFT may not use (64 atoms): 14 s on 4 vCPUs (Intel Xeon).", "VASP, MS2 single point (64 atoms, 2×2×2 k-mesh, spin-polarised, light settings): 21 min on 16 vCPUs (AMD EPYC).", "VASP, MS2 single point (64 atoms, 36 k-points): 18 min on 32 vCPUs (AMD EPYC).", "The learned potential PET-OMat, finite-difference Hessian to precondition DFT's relaxation (64 atoms): 12 s on 4 vCPUs (AMD EPYC).", "VASP, MS2 relaxation (64 atoms, 2×2×2 k-mesh, 4 steps): 29 min on 32 vCPUs (Intel Xeon).", "VASP, MS2 single point with band energies (64 atoms, 12 k-points, bands at 31 k-points): 66 min on 16 vCPUs (Intel Xeon).", "Together these used 48 vCPU-hours."]}}